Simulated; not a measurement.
{"formula": "Ge4TeSe3", "space_group": "R3m", "property": "surface energy and band edges", "of": {"face": "(1 0 -1 4)", "terminations": ["2 Se, with 2 Ge at 0.84 Å beneath it as cut", "2 Ge, with Se at 0.81 Å beneath it as cut"]}, "method": {"name": "r²SCAN+rVV10 on a slab", "program": "dft"}, "notes": ["The slab's two sides differ, so its energy and stress are their means, and any pair of numbers is in the order of the terminations.", "The slab is bare and stoichiometric. A learned potential (PET-OMat) chose its cut.", "The values leave out spin–orbit coupling.", "The remaining notes are on the crystal's structure and ground state.", "The ground state's two gaps alone don't show whether spin–orbit coupling has inverted the bands.", "With spin–orbit coupling a gap in r²SCAN+rVV10 is usually too narrow, unless the bands are inverted, so it needn't be nearer the real one than the gap without."], "caution": "Some of these results are doubtful; see the notes after them.", "structure": {"cell": {"a": 7.955, "c": 10.702}, "sites": [["Ge", "3a", 0, 0, 0], ["Ge", "9b", 0.1599, 0.8401, 0.3338], ["Te", "3a", 0, 0, 0.5296], ["Se", "9b", 0.1672, 0.8328, 0.8763]], "relaxed_in": "r²SCAN+rVV10", "starting_structure": "an ordered model of a disordered alloy, made by putting other elements into a structure from the Materials Project or the Crystallography Open Database and relaxing it with the learned potential PET-OMat", "slab": {"atoms": 64, "thickness_A": 20.0, "surface_cell": {"a": 7.96, "b": 9.85, "gamma": 90.0}}}, "values": {"mean_surface_energy_J_per_m2": null, "ionisation_energy_eV": null, "electron_affinity_eV": null}, "ground_state": {"method": "r²SCAN+rVV10", "program": "dft", "energy_above_hull_meV_per_atom": 65, "magnetic_order": "none"}, "notes_on_the_results": {"notes": ["As cut, the slab seems to have an electric field inside, from a polar cut or from charge that passes between its sides, and it wasn't relaxed. Another termination of this face needn't have one. Such a field tilts a slab's levels, and makes its energy depend on its thickness. So its figures are unreliable, and none is given as a value.", "The cut breaks 5.1 Ge–Te (2.81 to 3.04 Å) and 1.3 Ge–Se (2.66 Å) bonds per nm², besides 14.0 Ge–Se (3.21 to 3.24 Å) contacts, for the two new faces together.", "The remaining notes are on the crystal's structure and ground state.", "In r²SCAN+rVV10, a gap as narrow as this crystal's is often half the real one, or less."], "on_the_method": {"known_error": "None applies, since it gives no value."}}, "run_times": {"this_property": ["The learned potential PET-OMat, first guess at the structure, which DFT may not use (8 atoms): 8 s on 4 vCPUs (AMD EPYC).", "The learned potential PET-OMat, screening and relaxations of candidate slabs, 5 runs (at most 128 atoms): from 45 s (1 face) to 3.8 min (12 faces) on 16 vCPUs, summing to 8.7 min.", "r²SCAN+rVV10 single point, 21 runs: from 10 s (8 atoms, 168 k-points) to 3.8 min (80 atoms, 35 k-points, cell with vacuum) on 16 vCPUs (AMD EPYC), summing to 23 min.", "r²SCAN+rVV10 single point, 5 runs: from 17 s (8 atoms, 150 k-points) to 31 s (8 atoms, 210 k-points) on 4 vCPUs (AMD EPYC), summing to 2.0 min.", "r²SCAN+rVV10 relaxation in a fixed cell, 2 runs (12 k-points, cell with vacuum, 6 steps): 43 s (24 atoms) and 43 s (40 atoms) on 16 vCPUs (AMD EPYC).", "r²SCAN+rVV10 single point with band energies (40 atoms, 20 k-points, bands at 29 k-points, cell with vacuum): 91 s on 16 vCPUs (AMD EPYC).", "r²SCAN+rVV10 single point with band energies (8 atoms, 108 k-points, bands at 1 k-point): 10 s on 4 vCPUs (AMD EPYC).", "HSE06 single point with band energies, 3 runs (8 atoms, 108 k-points, bands at 3 k-points): 34 to 50 s each on 16 vCPUs (AMD EPYC), summing to 2.2 min.", "HSE06 single point (24 atoms, 6 k-points, cell with vacuum): 8.5 min on 16 vCPUs (AMD EPYC).", "Together these used 12 vCPU-hours.", "These runs were for 9 cuts of its faces together."]}}